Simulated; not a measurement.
{"subject": "Diffusion of one Mo adatom on Si(111), with one H on each top Si atom", "series": ["Adatoms on Si(111), with one H on each top Si atom, in which the adatom changes"], "substrate": "The cell has H₁₈Si₅₄ and one adatom, in 11.53 × 11.53 Å at 120°, and is 25.5 Å high. The slab was cut from the bulk crystal, with 3 bilayers and an H-capped back. The lowest bilayer and its H are held. Its lattice constants are r²SCAN+rVV10's. The clean slab was relaxed in each semilocal method, also from one random shake, which found nothing lower by over 0.02 eV.", "method": {"r²SCAN+rVV10": "Plane-wave PAW in the DFT code, with a cutoff of 510 eV (the middle of a smooth one), 2 × 2 k-points centred on Γ, Gaussian smearing of 0.01 eV extrapolated to zero, and a dipole correction. Spin is collinear, with a free moment. Each site and saddle is converged to 0.03 eV/Å on DFT's own forces, and each saddle's DFT curvature along its path is negative or nearly zero, unless a doubt says otherwise. Forces had an SCF tolerance of 1e-6 eV an atom, which is looser than the default. Each energy had the default, and the program's search for lower electronic states.", "rev-vdW-DF2": "Converged in the same way in the same cell, with a cutoff of 510 eV. Its points began at r²SCAN+rVV10's, and it had no search of its own for other sites or paths.", "PBEsol": "Converged in the same way in the same cell, with a cutoff of 510 eV. r²SCAN+rVV10's points didn't give its barriers, so it had a search of its own, from those paths.", "HSE06+D3(BJ)": "Single points on r²SCAN+rVV10's structures, at 510 eV, with the search for lower electronic states. D3 has its published weights, under which its coefficients can jump along a path, so the barriers are HSE06's without it. Only each route's highest saddle was repeated.", "search": "The learned potential PET-MAD-S v1.6.0 and then PET-OMat-S v1.0.0, corrected to this case's 520 r²SCAN+rVV10 points, proposed the structures. From 8 unlike places it found 26 sites and traced 203 paths between sites. Exchange with the surface's atoms isn't covered. Every energy here is DFT's, but which sites a saddle joins, and the stability of each point in other directions, rest on that corrected potential. Two uncorrected potentials also relaxed starts on and between the surface's caps, and gave no new low site. Routes that stop at a minimum beneath the surface weren't sought.", "left_out": "The energies have no zero-point or thermal part, and no spin–orbit coupling. The cell is neutral, and the surface has no defects but those named."}, "known_errors": ["Against 87 measured barriers on flat faces, mostly of metals, r²SCAN+rVV10's median error is 26% (0.08 eV), more often too high than too low, which misses our mark of 20%. Between cases that share an adatom or a substrate and differ by over 0.1 eV, it has the right order in 169 of 186 pairs, with a mean error of 47% of the mean difference. The measurements have errors too, and those of different laboratories sometimes differ severalfold. Only 9 of them aren't on metals (Ge(001), Si(001), TiO2(110), graphene), and there the median error is 31% (0.09 eV), or 26% in PBEsol.", "Against 26 measured adsorption energies of metal atoms, nearly all on metals, r²SCAN+rVV10's median error is 26% (0.53 eV; always guessing the measured median gives 15%), and it binds too strongly in 21. That misses our mark of 10%.", "A harder search from other starts, begun on another potential, was made for 19 random cases of this sort (4 slower ones, on the less symmetric faces above all, had not ended, and may do worse). It changed 1 of 18 barriers by over 0.03 eV (+0.12 eV), and 3 more had a value in only one of the searches. Rearranged structures are only met by chance, and it met one over 0.1 eV below the usual search's lowest in 4 of those cases. In one its lowest site was 0.1 eV (3%) lower.", "Thicker or wider slabs of this sort weren't tried with an adatom."], "meanings": "An adsorption energy is from the clean slab and the free atom, and is negative where the atom binds. A barrier for hopping is the highest saddle on the lowest route that was found from the adatom's lowest site to a copy of it, less that site's energy. A structure counts as rearranged, and not as a site, if an atom of the slab has left its place, or if the adatom lies over 2 Å below where it would touch the slab from above (by covalent radii). Hydrogen isn't counted in that height, and at a site the hydrogens may have turned, and one may have left its atom, by up to 4.2 Å.", "doubts": ["Some of these results are doubtful; see the notes after them."], "energies_eV": {"barrier for hopping, in the easiest direction": {"r²SCAN+rVV10": 0.913, "rev-vdW-DF2": 1.326, "HSE06": 0.717}, "adsorption energy": {"r²SCAN+rVV10": -2.416, "rev-vdW-DF2": -3.186, "PBEsol": -4.076, "HSE06+D3(BJ)": -2.421}, "adsorption energy in the rearranged structure": {"r²SCAN+rVV10": -2.465}}, "not_found": ["PBEsol has no barrier for hopping in the easiest direction, as its search ended with no route whose site and highest saddle it had both matched to converged ones."], "agreement_between_methods": ["The barrier for hopping spans 0.609 eV among these 3 methods, or 62% of their mean size.", "The adsorption energy spans 1.660 eV among these 4 methods, or 55% of their mean size.", "They agree on the sign of each energy that more than one of them gives."], "routes_in_r²SCAN+rVV10": {"barrier for hopping, in the easiest direction": "Routes of this height span the whole plane. On the corrected potential one of them has 3 moves, of 0.1, 3.7 and 0.2 Å, and advances by (1.9, -3.3) Å. A move of under 0.3 Å is the surface's own rearrangement, such as a dimer's flip. At its highest saddle it is mostly the surface's atoms that move."}, "sites_and_saddles_in_r²SCAN+rVV10": {"lowest site": {"nearest_neighbours_A": "1 H at 1.70, 2 H at 1.91, 1 Si at 2.34, 2 Si at 2.35, 2 Si at 2.74, 1 Si at 2.77", "height_over_the_clean_slab's_outermost_atom_A": -0.79, "most_displaced_atom_of_the_slab": "H, by 1.94 Å, with its neighbours 1 Mo at 1.70 Å", "adatom's_Hirshfeld_moment_muB": 0.0, "highest_filled_and_lowest_empty_level_at_the_sampled_k_points_from_the_vacuum_eV": {"r²SCAN+rVV10": [-4.76, -4.16], "HSE06+D3(BJ)": [-5.01, -3.94]}, "atoms_around_the_adatom_A": "Mo 0.00 0.00 0.00; H -0.42 0.24 1.62; H 1.56 0.76 0.79; H 0.12 -1.74 0.79; Si -1.95 1.12 -0.64; Si 1.90 1.12 -0.82; Si -0.02 -2.20 -0.83; Si -1.99 -1.09 -1.54; Si -0.05 2.26 -1.54; Si 1.96 -1.13 -1.60"}, "saddle of the hop": {"energy_over_the_lowest_site_eV": 0.913, "nearest_neighbours_A": "1 H at 1.74, 1 H at 2.08, 1 Si at 2.46, 1 Si at 2.70, 1 Si at 2.75", "height_over_the_clean_slab's_outermost_atom_A": 0.19, "most_displaced_atom_of_the_slab": "H, by 2.09 Å, with its neighbours 1 Mo at 1.74 Å", "adatom's_Bader_charge_e": 0.71, "adatom's_Hirshfeld_moment_muB": 3.34, "cell's_moment_muB": 4.0, "highest_filled_and_lowest_empty_level_at_the_sampled_k_points_from_the_vacuum_eV": {"r²SCAN+rVV10": [-5.01, -4.04], "HSE06+D3(BJ)": [-5.31, -3.86]}, "adatom's_rough_share_of_the_motion_along_the_path": 0.17, "atoms_around_the_adatom_A": "Mo 0.00 0.00 0.00; H 0.72 -0.55 1.48; H -2.07 0.08 -0.20; Si 1.88 0.08 -1.59; Si -2.03 0.08 -1.77; Si -0.03 1.21 -2.46; H -0.10 -3.24 -0.18; H -0.10 3.40 -0.19; Si -0.08 -3.22 -1.68; Si 1.83 -2.10 -2.45; Si -0.10 3.42 -1.69; Si -2.02 -2.16 -2.45"}, "other site 1": {"energy_over_the_lowest_site_eV": 0.237, "nearest_neighbours_A": "2 H at 1.94, 1 H at 1.95, 3 Si at 2.32, 1 Si at 2.69, 2 Si at 2.70", "height_over_the_clean_slab's_outermost_atom_A": -0.89, "most_displaced_atom_of_the_slab": "H, by 0.53 Å", "adatom's_Hirshfeld_moment_muB": 0.0, "highest_filled_and_lowest_empty_level_at_the_sampled_k_points_from_the_vacuum_eV": {"r²SCAN+rVV10": [-4.62, -4.01]}, "atoms_around_the_adatom_A": "Mo 0.00 0.00 0.00; H 1.47 0.85 0.95; H -1.47 0.85 0.95; H 0.00 -1.70 0.94; Si -1.92 1.11 -0.68; Si 1.92 1.11 -0.68; Si 0.00 -2.22 -0.68; Si 0.00 2.26 -1.47; Si 1.96 -1.13 -1.47; Si -1.96 -1.13 -1.47"}, "other site 2": {"energy_over_the_lowest_site_eV": 0.255, "nearest_neighbours_A": "1 H at 1.71, 1 H at 1.99, 1 Si at 2.38, 2 Si at 2.44, 1 Si at 2.49, 1 Si at 2.67, 1 Si at 2.78", "height_over_the_clean_slab's_outermost_atom_A": -0.85, "most_displaced_atom_of_the_slab": "H, by 3.06 Å, with its neighbours 1 Mo at 1.71 Å", "adatom's_Hirshfeld_moment_muB": 1.11, "cell's_moment_muB": 2.0, "highest_filled_and_lowest_empty_level_at_the_sampled_k_points_from_the_vacuum_eV": {"r²SCAN+rVV10": [-4.86, -4.36]}, "atoms_around_the_adatom_A": "Mo 0.00 0.00 0.00; H 0.62 0.55 1.50; H -1.70 0.76 0.72; Si 2.27 0.71 -0.12; Si -0.03 -2.40 -0.43; Si -2.07 0.98 -0.85; Si -0.02 2.02 -1.46; Si 1.86 -1.29 -1.41; Si -1.95 -1.31 -1.49; H 3.24 0.35 0.98"}, "other site 3": {"energy_over_the_lowest_site_eV": 0.372, "nearest_neighbours_A": "1 H at 1.71, 1 H at 2.16, 1 Si at 2.38, 1 Si at 2.41, 1 Si at 2.48, 1 Si at 2.49, 1 Si at 2.67, 1 Si at 2.77", "height_over_the_clean_slab's_outermost_atom_A": -0.87, "most_displaced_atom_of_the_slab": "H, by 2.68 Å, with its neighbours 1 Mo at 1.71 Å", "adatom's_Bader_charge_e": 0.51, "adatom's_Hirshfeld_moment_muB": 1.21, "cell's_moment_muB": 2.0, "highest_filled_and_lowest_empty_level_at_the_sampled_k_points_from_the_vacuum_eV": {"r²SCAN+rVV10": [-4.78, -4.38]}, "atoms_around_the_adatom_A": "Mo 0.00 0.00 0.00; H -0.71 0.22 1.54; H 1.79 0.92 0.78; Si -1.79 1.56 -0.07; Si 0.19 -2.36 -0.43; Si -1.67 -1.18 -1.40; Si 2.10 1.11 -0.74; Si 0.11 2.25 -1.42; Si 2.04 -1.19 -1.44; H -1.93 2.61 1.00"}, "rearranged structure": {"energy_over_the_lowest_site_eV": -0.048, "nearest_neighbours_A": "2 H at 1.79, 1 H at 1.89, 2 Si at 2.36, 1 Si at 2.37, 1 Si at 2.76, 2 Si at 2.77", "height_over_the_clean_slab's_outermost_atom_A": -0.71, "most_displaced_atom_of_the_slab": "H, by 2.69 Å, with its neighbours 1 H at 0.91, 1 Mo at 1.79 Å", "adatom's_Hirshfeld_moment_muB": 0.0, "highest_filled_and_lowest_empty_level_at_the_sampled_k_points_from_the_vacuum_eV": {"r²SCAN+rVV10": [-4.57, -3.84]}, "atoms_around_the_adatom_A": "Mo 0.00 0.00 0.00; H 0.52 0.22 1.70; H 0.07 -0.56 1.70; H -1.52 0.88 0.70; Si 1.95 1.10 -0.74; Si 0.03 -2.24 -0.75; Si -1.89 1.09 -0.93; Si 1.95 -1.13 -1.60; Si -1.91 -1.18 -1.63; Si 0.07 2.24 -1.63"}}, "in_the_other_searches": {"PBEsol": {"lowest site": {"nearest_neighbours_A": "1 H at 1.70, 2 H at 1.85, 3 Si at 2.34, 2 Si at 2.72, 1 Si at 2.74", "size_of_the_adatom's_moment_muB": 0.0}}}, "clean_surface": {"band_edges_on_a_Γ_centred_3x3_mesh_from_the_vacuum_eV": {"r²SCAN+rVV10": [-4.92, -3.63], "HSE06+D3(BJ)": [-5.15, -3.44]}, "the_same_at_the_k_points_of_the_adatom's_runs,_which_can_miss_the_edges": {"r²SCAN+rVV10": [-4.92, -3.63], "HSE06+D3(BJ)": [-5.15, -3.44]}}, "free_atom": {"moment_muB": {"r²SCAN+rVV10": 6.0, "rev-vdW-DF2": 6.0, "PBEsol": 6.0, "HSE06+D3(BJ)": 6.0}}, "notes_on_the_results": {"doubts": ["The search in r²SCAN+rVV10 ended with a site or path that DFT hadn't converged and that might change a barrier.", "The search in PBEsol stopped at its limit of paths or time, with rival routes untraced, so a barrier may be too high, and the direction that is called the easiest is only the easiest that was found.", "In r²SCAN+rVV10 the routes are those of an earlier round of the search. The last round's corrected potential lost one of them, or put its site or top at a point that DFT hadn't converged, within 0.1 eV.", "The search met a structure in which the atom has gone beneath the surface, or displaced or reacted with its atoms, and which is 0.05 eV lower in r²SCAN+rVV10 and 0.43 eV lower in PBEsol. So any barriers are those of a metastable adatom, and the barrier to that structure, which wasn't calculated, may be lower.", "In r²SCAN+rVV10 a path between sites that is lower than the hop leads down into a rearranged structure, on the corrected potential. It wasn't counted as a hop, so the atom may well sink or react before it hops, and no rates are given.", "At the lowest site one Si–H bond has gone from 1.50 to 2.87 Å, with that H 1.70 Å from the adatom. So the adsorption energy includes a partial or whole reaction with the surface, and a hop may break and remake such bonds. Routes on which the atom carries that H away weren't counted, and may be far easier.", "For the other site 2, the program warned in rev-vdW-DF2 that it couldn't confirm the electronic state as the lowest.", "In r²SCAN+rVV10, rev-vdW-DF2 and HSE06+D3(BJ) the spin differs between a site and its saddle. The barrier assumes that it changes freely, and a crossing of the two states elsewhere on the path could lie higher."]}, "run_times": ["r²SCAN+rVV10 relaxation of a clean slab (72 atoms): 49 s on 16 vCPUs (AMD EPYC).", "search for sites and paths on the learned potential PET-MAD-S v1.6.0 (73 atoms): 796 s on 8 vCPUs (AMD EPYC).", "r²SCAN+rVV10 single points that steer the search in the DFT code, 143 runs (73 atoms): 50 to 392 s each on 16 vCPUs (AMD EPYC, AMD EPYC 9755, Intel Xeon, Intel Xeon 6975P-C).", "search for sites and paths on the learned potential PET-OMat-S v1.0.0, corrected to the DFT points so far, 4 runs (73 atoms): 4,435 to 5,349 s each on 8 vCPUs (AMD EPYC).", "r²SCAN+rVV10 points that settle a minimum, and its search for lower states, in the DFT code, 8 runs (73 atoms): 155 to 496 s each on 16 vCPUs (AMD EPYC, Intel Xeon).", "r²SCAN+rVV10 points that settle a saddle, and its search for lower states, in the DFT code, 34 runs (73 atoms): 90 to 3,730 s each on 16 vCPUs (AMD EPYC, AMD EPYC 9755, Intel Xeon, Intel Xeon 6975P-C).", "search for sites and paths on the learned potential PET-OMat-S v1.0.0, corrected to the DFT points so far, 23 runs (73 atoms): 3,107 to 21,019 s each on 16 vCPUs (AMD EPYC, Intel Xeon).", "search for sites between the caps, on the learned potential PET-MAD-S v1.6.0 (73 atoms): 69 s on 16 vCPUs (AMD EPYC).", "search for sites between the caps, on the learned potential PET-OMat-S v1.0.0 (73 atoms): 58 s on 16 vCPUs (AMD EPYC).", "r²SCAN+rVV10 single point of a clean slab, with the search for lower states, in the DFT code (72 atoms): 60 s on 16 vCPUs (AMD EPYC).", "r²SCAN+rVV10 states of a free atom in the DFT code (1 atoms): 32 s on 8 vCPUs (AMD EPYC).", "r²SCAN+rVV10 single point of a clean slab, for its band edges, in the DFT code (72 atoms): 6 s on one H200.", "rev-vdW-DF2 relaxation of a clean slab, 2 runs (72 atoms): 23 to 64 s each on 16 vCPUs (AMD EPYC).", "rev-vdW-DF2 single point of a clean slab, with the search for lower states, in the DFT code (72 atoms): 39 s on 16 vCPUs (AMD EPYC).", "rev-vdW-DF2 states of a free atom in the DFT code (1 atoms): 24 s on 8 vCPUs (AMD EPYC).", "rev-vdW-DF2 points that settle a minimum, and its search for lower states, in the DFT code, 3 runs (73 atoms): 150 to 949 s each on 16 vCPUs (AMD EPYC, Intel Xeon).", "rev-vdW-DF2 points that settle a saddle, and its search for lower states, in the DFT code (73 atoms): 547 s on 16 vCPUs (Intel Xeon).", "PBEsol relaxation of a clean slab, 2 runs (72 atoms): 12 to 44 s each on 16 vCPUs (AMD EPYC).", "PBEsol single point of a clean slab, with the search for lower states, in the DFT code (72 atoms): 54 s on 16 vCPUs (AMD EPYC).", "PBEsol states of a free atom in the DFT code (1 atoms): 13 s on 8 vCPUs (AMD EPYC).", "PBEsol points that settle a minimum, and its search for lower states, in the DFT code, 4 runs (73 atoms): 198 to 517 s each on 16 vCPUs (AMD EPYC 9755, Intel Xeon).", "PBEsol points that settle a saddle, and its search for lower states, in the DFT code, 2 runs (73 atoms): 165 to 487 s each on 16 vCPUs (AMD EPYC 9755, Intel Xeon).", "PBEsol single points that steer the search in the DFT code, 10 runs (73 atoms): 37 to 152 s each on 16 vCPUs (AMD EPYC, AMD EPYC 9755, Intel Xeon, Intel Xeon 6975P-C, Intel Xeon Platinum 8259CL).", "PBEsol single points that steer the search in the DFT code, 56 runs (73 atoms): 10 to 25 s each on one H100.", "PBEsol points that settle a saddle, and its search for lower states, in the DFT code, 10 runs (73 atoms): 30 to 122 s each on one H100.", "PBEsol points that settle a minimum, and its search for lower states, in the DFT code, 4 runs (73 atoms): 38 to 43 s each on one H100.", "HSE06+D3(BJ) single point of a clean slab, with the search for lower states, in the DFT code (72 atoms): 23 s on one H100.", "HSE06+D3(BJ) states of a free atom in the DFT code (1 atoms): 25 s on 8 vCPUs (AMD EPYC).", "HSE06+D3(BJ) single point of a clean slab, for its band edges, in the DFT code (72 atoms): 10 s on one H100.", "HSE06+D3(BJ) single points, with the search for lower states, in the DFT code (73 atoms): 67 s on one H100."]}